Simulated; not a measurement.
{"formula": "C9H6N12S4Zn4", "space_group": "R3m", "property": "band gap under pressure", "method": {"name": "r²SCAN+rVV10, from cells of slightly less and more volume with the shape and atoms relaxed, at 0 K", "program": "dft", "known_error": "In our tests of r²SCAN on nine mostly stiff crystals without moments, the gap's dE/d ln V was on average 1.0 eV from the measured one and its dE/dP 7 meV per GPa, though a soft crystal's error per GPa can be many times that."}, "notes": ["The remaining notes are on the crystal's structure and ground state.", "The gap in r²SCAN+rVV10 is typically 20 to 30% too narrow, by our tests."], "caution": "Some of these results are doubtful; see the notes after them.", "structure": {"cell": {"a": 13.964, "c": 8.089}, "sites": [["Zn", "3a", 0, 0, 0], ["Zn", "9b", 0.0812, 0.9188, 0.4363], ["C", "9b", 0.1228, 0.8772, 0.8883], ["C", "18c", 0.1113, 0.3744, 0.2948], ["N", "9b", 0.0763, 0.9237, 0.9304], ["N", "9b", 0.1561, 0.8439, 0.3381], ["N", "18c", 0.1856, 0.4692, 0.2292], ["H", "18c", 0.0257, 0.3508, 0.3121], ["S", "3a", 0, 0, 0.2904], ["S", "9b", 0.1862, 0.8138, 0.8251]], "relaxed_in": "r²SCAN+rVV10", "starting_structure": "a measured one from the Crystallography Open Database"}, "values": {"gap_slope_with_pressure_meV_per_GPa": -2.5, "gap_slope_with_log_volume_eV": 0.07, "least_direct_gap_slope_with_log_volume_eV": 0.07, "hydrostatic_bulk_modulus_GPa": 27.2}, "ground_state": {"method": "r²SCAN+rVV10", "program": "dft", "energy_above_hull_meV_per_atom": 216, "band_gap_eV": 3.95, "magnetic_order": "none"}, "notes_on_the_results": {"notes": ["With 2% less and more volume (steps of 0.02 in ln V), and the shape and atoms relaxed, the pressure changes by +0.58 and −0.51 GPa, which is a bulk modulus of 27.2 GPa. Each 1% of volume changes a by 0.00% and c by 1.01%.", "The r²SCAN+rVV10 gap changes by −2 meV when squeezed and by +1 meV when stretched, so dE/d ln V is 0.07 eV and dE/dP is −2.5 meV per GPa.", "The gap stays direct, so the least direct gap has nearly the same slope.", "Its elastic constants didn't settle whether the structure is mechanically stable, and these results are for it with its symmetry kept.", "A slope of under 1 eV in the volume is within the method's error, so even its sign is unsure."]}, "run_times": {"this_property": ["r²SCAN+rVV10 relaxation in a fixed cell, 5 runs (35 atoms, 5×5×5 k-mesh): from 29 s (4 steps) to 46 s (7 steps) on 16 vCPUs (AMD EPYC), summing to 3.0 min.", "r²SCAN+rVV10 single point with band energies, 3 runs (35 atoms, 3×3×3 k-mesh, bands at 26 k-points): 14 to 18 s each on 16 vCPUs (AMD EPYC), summing to 47 s.", "Together these used 61 vCPU-minutes."]}}